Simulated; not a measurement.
{"formula": "SrAl12O19", "space_group": "P6_3/mmc", "property": "dielectric response", "method": {"name": "r²SCAN perturbation theory, at 0 K", "program": "dft", "known_error": "In our tests against measurements, in r²SCAN, electronic permittivities of main-group and closed-shell compounds were typically 4% too high (65 crystals)."}, "notes": ["The indices and the reflectance, at normal incidence, hold well below the gap and above the vibrations, and the polarisability is by Clausius and Mossotti's relation. A single permittivity is a mean over directions, and the single index and the reflectance follow from the mean electronic permittivity. The principal indices are listed lowest first, and the birefringence is their spread.", "Tensors have x along a and y in the plane of a and b, and a Born tensor is that of the atom at its site's listed position, with a row for each direction of the field. An element's sites are numbered in the structure's order.", "The listed frequencies are harmonic, at Γ and transverse, with each degenerate set given once, and a negative one is imaginary. Stability away from Γ wasn't calculated.", "The remaining notes are on the crystal's structure and ground state.", "The gap in r²SCAN is typically 20 to 30% too narrow, by our tests."], "structure": {"cell": {"a": 5.572, "c": 21.921}, "sites": [["Sr", "2c", "1/3", "2/3", 0.25], ["Al", "2a", 0, 0, 0], ["Al", "2b", 0, 0, 0.25], ["Al", "4f", "1/3", "2/3", 0.5284], ["Al", "4f", "1/3", "2/3", 0.6906], ["Al", "12k", 0.1682, 0.3364, 0.1088], ["O", "4e", 0, 0, 0.1496], ["O", "4f", "1/3", "2/3", 0.0543], ["O", "6h", 0.8184, 0.6368, 0.25], ["O", "12k", 0.1548, 0.3096, 0.552], ["O", "12k", 0.4976, 0.9952, 0.1482]], "relaxed_in": "r²SCAN", "starting_structure": "a calculated one from the Materials Project"}, "values": {"static_permittivity": null, "electronic_permittivity": 3.09, "ionic_permittivity": null, "refractive_index": 1.76, "principal_refractive_indices": [1.755, 1.758, 1.758], "birefringence": 0.003, "reflectance_below_the_gap": 0.075, "electronic_polarisability_Å3_per_formula_unit": 28.9, "static_permittivity_tensor": null, "electronic_permittivity_tensor": [[3.09, 0, 0], [0, 3.09, 0], [0, 0, 3.08]], "born_charges_e": [{"site": "Sr", "mean": 2.58, "tensor": [[2.52, 0, 0], [0, 2.52, 0], [0, 0, 2.69]]}, {"site": "Al1", "mean": 2.88, "tensor": [[2.79, 0, 0], [0, 2.79, 0], [0, 0, 3.04]]}, {"site": "Al2", "mean": 2.89, "tensor": [[2.66, 0, 0], [0, 2.66, 0], [0, 0, 3.36]]}, {"site": "Al3", "mean": 2.92, "tensor": [[2.89, 0, 0], [0, 2.89, 0], [0, 0, 2.97]]}, {"site": "Al4", "mean": 3.07, "tensor": [[3.05, 0, 0], [0, 3.05, 0], [0, 0, 3.09]]}, {"site": "Al5", "mean": 2.87, "tensor": [[2.86, 0, 0], [0, 3.05, 0.05], [0, 0.07, 2.7]]}, {"site": "O1", "mean": -1.93, "tensor": [[-1.83, 0, 0], [0, -1.83, 0], [0, 0, -2.11]]}, {"site": "O2", "mean": -2.01, "tensor": [[-1.86, 0, 0], [0, -1.86, 0], [0, 0, -2.31]]}, {"site": "O3", "mean": -2.01, "tensor": [[-1.76, 0, 0], [0, -2.41, 0], [0, 0, -1.87]]}, {"site": "O4", "mean": -1.99, "tensor": [[-1.85, 0, 0], [0, -2.17, 0.11], [0, 0.1, -1.94]]}, {"site": "O5", "mean": -1.95, "tensor": [[-1.92, 0, 0], [0, -2.04, -0.26], [0, -0.31, -1.89]]}], "infrared_active_frequencies_cm-1": [-114, 124, 150, 205, 255, 292, 322, 339, 347, 371, 390, 441, 455, 464, 466, 498, 530, 554, 578, 590, 613, 674, 689, 692, 698, 732, 749, 776, 781, 839], "permittivity_that_each_adds": null, "other_optical_frequencies_cm-1": [-61, 76, 81, 135, 138, 142, 143, 201, 203, 227, 231, 236, 242, 245, 268, 270, 276, 279, 286, 293, 316, 317, 322, 324, 329, 335, 335, 337, 338, 344, 345, 347, 348, 362, 376, 386, 394, 394, 395, 431, 436, 440, 441, 447, 447, 456, 464, 470, 492, 516, 524, 527, 533, 546, 554, 563, 571, 571, 590, 592, 594, 610, 620, 624, 632, 632, 633, 633, 635, 641, 652, 661, 662, 679, 680, 680, 686, 686, 687, 692, 696, 728, 733, 738, 762, 762, 776, 781, 802, 804, 821, 825, 845, 865, 870, 887], "highest_polar_longitudinal_frequency_cm-1": 917}, "measured": ["Measured: refractive index 1.694 (at 589 nm, least principal value).", "Measured: refractive index 1.694 (at 589 nm, along c)."], "ground_state": {"method": "r²SCAN", "program": "dft", "energy_above_hull_meV_per_atom": 0, "magnetic_order": "none"}, "notes_on_the_results": {"notes": ["The static permittivity is too unsure to count as a result. A vibration at Γ is imaginary, at 114i cm⁻¹, so in r²SCAN the crystal would distort, unless zero-point motion or heat holds it. The ions' response holds only at a minimum. Moving the atoms along the vibration at 114i cm⁻¹ would lower the space group to P6_3mc. From the electrons and the real vibrations alone, the static permittivity would be 9.76 in the plane of a and b and 11.7 along c, with a mean of 10.4.", "The lowest optical vibration's kinetic energy is 86% Al, and the highest one's 58% O and 42% Al.", "By site, the lowest vibration's kinetic energy is 85% Al2.", "The structure's symmetry forbids piezoelectricity."]}, "run_times": {"this_property": ["r²SCAN DFPT Γ-point phonons, permittivity and Born charges with their ground state (64 atoms, 32 k-points, 32-point k-mesh for the field's response in a reduced basis): 23 min on 16 vCPUs (AMD EPYC)."]}}